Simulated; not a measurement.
{"material": "amorphous Be₀.₆Tb₀.₄O₁.₂ on GaN", "family": "amorphous insulators on GaN and silicon carbide", "design": {"channel": "GaN", "host": "Be", "guest": "Tb", "share": 0.4, "nitrogen": 0}, "what": "one periodic stack of amorphous Be₀.₆Tb₀.₄O₁.₂ and GaN(0001), with two interfaces", "formula": "Be33Ga120Tb22H18N120O75", "method": "Quenched from the melt with the learned potential PET-MAD, and partly relaxed in r²SCAN (our DFT code) with the channel's inner planes held. The barriers use this stack's line-up, HSE06 edges for the channel, and dielectric-dependent PBE0 edges for the vibrating glass. The channel is two mirrored halves, whose backs are capped with hydrogen and face each other across a gap.", "check_against_measurements": {"summary": "Barriers for holes were compared with 18 photoemission values from three groups, mostly of simple oxides on GaN. A change of insulator within one group's values was 0.63 eV off, against 1.03 eV for predicting no change, but among the metal oxides alone it was hardly better than predicting no change. Barriers for electrons failed the same check (1.6 eV off, no better than no change), and oxynitrides, the interface's own dipole and the other properties are unchecked.", "properties": {"barrier for holes": {"bar": "missed, with an error in a change of 0.63 eV, where 0.5 was allowed and predicting no change gives 1.03", "least_change_taken_as_resolved": "0.65 eV"}}, "failed": {"barrier for electrons": "an error in a change of 1.63 eV, against a bar of 0.50 and 1.60 for predicting no change"}}, "known_limit": "Against 12 measured cases on GaN and SiC, ten of this method's conduction edges were within about 0.8 eV, as often high as low. MgO's was about 3 eV too low, and that of an oxide of Al and Ti 1.5 eV too high. So a change in the barrier for electrons between insulators was no better than predicting none. Where our DFT code holds a lanthanide's 4f shell in the core, it uses pslibrary's PAW files with an added f projector. That projector was set by agreement with VASP, so a repeat in VASP isn't wholly independent.", "caveats": ["The learned potential treated Tb as Y. DFT has Tb with its 4f shell in the core, so the edges leave out any 4f levels.", "By our own rule, a cell is partly crystallised if its cations' strongest Bragg peak is over half a perfect crystal's. Glassy ones have 0.15 to 0.4 of it, and some lie between.", "The hybrid's gaps of these glasses can miss those of real films by about 2 eV either way. Silica's is 9.9 eV against a measured 8.9 (Afanas'ev and Stesmans, 2000), and MgO's barriers on GaN are 2.3 eV for holes and 0.1 for electrons, against a measured 1.2 and 2.8 (Supardan and colleagues, 2019)."], "quench_ps": 13.8, "partly_crystallised": false, "strongest_bragg_peak_of_the_cations": 0.205, "barriers_ev": {"electrons": 1.606, "holes": 1.586}, "r2scan_gap_at_one_k_point_ev": 2.361, "largest_force_left_ev_angstrom": 0.058, "structure_from_learned_potential": {"lattice_angstrom": [[9.567, 5.524, 0.0], [-9.567, 5.524, 0.0], [0.0, 0.0, 45.039]], "sites_fractional": [["Ga", 0.001, 0.4964, 0.6241], ["Ga", 0.1652, 0.8308, 0.621], ["Ga", 0.9986, 0.9942, 0.6261], ["Ga", 0.1738, 0.3339, 0.6249], ["Ga", 0.3367, 0.6706, 0.6224], ["Ga", 0.3364, 0.161, 0.6254], ["Ga", 0.5047, 0.4975, 0.6234], ["Ga", 0.6626, 0.8265, 0.6208], ["Ga", 0.5027, 0.0033, 0.6207], ["Ga", 0.6673, 0.3292, 0.6202], ["Ga", 0.8323, 0.6659, 0.6205], ["Ga", 0.8357, 0.1681, 0.6235], ["N", 0.1664, 0.6626, 0.6086], ["N", 0.3321, 0.9983, 0.6078], ["N", 0.1678, 0.1623, 0.6115], ["N", 0.3394, 0.5025, 0.6096], ["N", 0.5016, 0.8355, 0.6077], ["N", 0.4979, 0.3291, 0.6086], ["N", 0.6649, 0.6633, 0.6071], ["N", 0.8329, 0.9971, 0.6102], ["N", 0.6718, 0.1668, 0.607], ["N", 0.8359, 0.4984, 0.6085], ["N", 0.9983, 0.8326, 0.6081], ["N", 0.0057, 0.3322, 0.6097], ["Ga", 0.1664, 0.6657, 0.5653], ["Ga", 0.3331, 0.0006, 0.565], ["Ga", 0.1669, 0.1658, 0.5668], ["Ga", 0.3342, 0.5002, 0.5659], ["Ga", 0.4999, 0.8335, 0.5647], ["Ga", 0.4988, 0.3325, 0.5654], ["Ga", 0.6659, 0.6657, 0.5644], ["Ga", 0.834, 0.0001, 0.5661], ["Ga", 0.6678, 0.1666, 0.5645], ["Ga", 0.8344, 0.4998, 0.5651], ["Ga", 0.9998, 0.8341, 0.5651], ["Ga", 0.0011, 0.3334, 0.566], ["N", 0.0, 0.5, 0.5511], ["N", 0.1667, 0.8333, 0.5511], ["N", 0.0, 0.0, 0.5511], ["N", 0.1667, 0.3333, 0.5511], ["N", 0.3333, 0.6667, 0.5511], ["N", 0.3333, 0.1667, 0.5511], ["N", 0.5, 0.5, 0.5511], ["N", 0.6667, 0.8333, 0.5511], ["N", 0.5, 0.0, 0.5511], ["N", 0.6667, 0.3333, 0.5511], ["N", 0.8333, 0.6667, 0.5511], ["N", 0.8333, 0.1667, 0.5511], ["Ga", 0.0, 0.5, 0.5076], ["Ga", 0.1667, 0.8333, 0.5076], ["Ga", 0.0, 0.0, 0.5076], ["Ga", 0.1667, 0.3333, 0.5076], ["Ga", 0.3333, 0.6667, 0.5076], ["Ga", 0.3333, 0.1667, 0.5076], ["Ga", 0.5, 0.5, 0.5076], ["Ga", 0.6667, 0.8333, 0.5076], ["Ga", 0.5, 0.0, 0.5076], ["Ga", 0.6667, 0.3333, 0.5076], ["Ga", 0.8333, 0.6667, 0.5076], ["Ga", 0.8333, 0.1667, 0.5076], ["N", 0.1667, 0.6667, 0.4934], ["N", 0.3333, 1.0, 0.4934], ["N", 0.1667, 0.1667, 0.4934], ["N", 0.3333, 0.5, 0.4934], ["N", 0.5, 0.8333, 0.4934], ["N", 0.5, 0.3333, 0.4934], ["N", 0.6667, 0.6667, 0.4934], ["N", 0.8333, 1.0, 0.4934], ["N", 0.6667, 0.1667, 0.4934], ["N", 0.8333, 0.5, 0.4934], ["N", 0.0, 0.8333, 0.4934], ["N", 1.0, 0.3333, 0.4934], ["Ga", 0.1667, 0.6667, 0.45], ["Ga", 0.3333, 1.0, 0.45], ["Ga", 0.1667, 0.1667, 0.45], ["Ga", 0.3333, 0.5, 0.45], ["Ga", 0.5, 0.8333, 0.45], ["Ga", 0.5, 0.3333, 0.45], ["Ga", 0.6667, 0.6667, 0.45], ["Ga", 0.8333, 1.0, 0.45], ["Ga", 0.6667, 0.1667, 0.45], ["Ga", 0.8333, 0.5, 0.45], ["Ga", 0.0, 0.8333, 0.45], ["Ga", 1.0, 0.3333, 0.45], ["N", 0.0, 0.5, 0.4358], ["N", 0.1667, 0.8333, 0.4358], ["N", 0.0, 0.0, 0.4358], ["N", 0.1667, 0.3333, 0.4358], ["N", 0.3333, 0.6667, 0.4358], ["N", 0.3333, 0.1667, 0.4358], ["N", 0.5, 0.5, 0.4358], ["N", 0.6667, 0.8333, 0.4358], ["N", 0.5, 0.0, 0.4358], ["N", 0.6667, 0.3333, 0.4358], ["N", 0.8333, 0.6667, 0.4358], ["N", 0.8333, 0.1667, 0.4358], ["Ga", 0.0, 0.5, 0.3923], ["Ga", 0.1667, 0.8333, 0.3923], ["Ga", 0.0, 0.0, 0.3923], ["Ga", 0.1667, 0.3333, 0.3923], ["Ga", 0.3333, 0.6667, 0.3923], ["Ga", 0.3333, 0.1667, 0.3923], ["Ga", 0.5, 0.5, 0.3923], ["Ga", 0.6667, 0.8333, 0.3923], ["Ga", 0.5, 0.0, 0.3923], ["Ga", 0.6667, 0.3333, 0.3923], ["Ga", 0.8333, 0.6667, 0.3923], ["Ga", 0.8333, 0.1667, 0.3923], ["N", 0.1667, 0.6667, 0.3781], ["N", 0.3333, 1.0, 0.3781], ["N", 0.1667, 0.1667, 0.3781], ["N", 0.3333, 0.5, 0.3781], ["N", 0.5, 0.8333, 0.3781], ["N", 0.5, 0.3333, 0.3781], ["N", 0.6667, 0.6667, 0.3781], ["N", 0.8333, 1.0, 0.3781], ["N", 0.6667, 0.1667, 0.3781], ["N", 0.8333, 0.5, 0.3781], ["N", 0.0, 0.8333, 0.3781], ["N", 1.0, 0.3333, 0.3781], ["H", 0.3333, 1.0, 0.3554], ["H", 0.1667, 0.1667, 0.3554], ["H", 0.3333, 0.5, 0.3554], ["H", 0.5, 0.8333, 0.3554], ["H", 0.6667, 0.6667, 0.3554], ["H", 0.6667, 0.1667, 0.3554], ["H", 0.8333, 0.5, 0.3554], ["H", 0.0, 0.8333, 0.3554], ["H", 1.0, 0.3333, 0.3554], ["Ga", 0.9971, 0.4979, 0.9968], ["Ga", 0.1633, 0.8353, 0.0003], ["Ga", 0.9957, 0.9958, 0.999], ["Ga", 0.171, 0.3345, 0.9993], ["Ga", 0.3365, 0.6689, 0.9988], ["Ga", 0.3321, 0.1629, 0.0007], ["Ga", 0.5045, 0.5008, 0.0022], ["Ga", 0.6649, 0.8264, 0.0008], ["Ga", 0.4973, 0.9965, 0.0022], ["Ga", 0.6633, 0.3259, 0.9993], ["Ga", 0.8358, 0.6666, 0.0026], ["Ga", 0.8359, 0.1687, 0.9984], ["N", 0.1661, 0.6661, 0.0117], ["N", 0.3312, 0.9981, 0.0155], ["N", 0.1639, 0.1636, 0.0134], ["N", 0.3361, 0.5023, 0.0141], ["N", 0.5017, 0.8312, 0.015], ["N", 0.4987, 0.3305, 0.0143], ["N", 0.669, 0.6655, 0.0161], ["N", 0.8297, 0.9982, 0.0134], ["N", 0.6676, 0.1635, 0.0141], ["N", 0.8313, 0.4954, 0.0136], ["N", 0.9983, 0.8333, 0.0159], ["N", 0.003, 0.3352, 0.0132], ["Ga", 0.1664, 0.6662, 0.0564], ["Ga", 0.3327, 0.9997, 0.0582], ["Ga", 0.1659, 0.166, 0.0571], ["Ga", 0.3333, 0.5005, 0.0574], ["Ga", 0.5002, 0.8326, 0.0579], ["Ga", 0.5001, 0.3327, 0.0577], ["Ga", 0.6672, 0.667, 0.0586], ["Ga", 0.8331, 0.0001, 0.057], ["Ga", 0.6676, 0.1665, 0.0574], ["Ga", 0.8335, 0.4989, 0.0572], ["Ga", 0.0001, 0.834, 0.0583], ["Ga", 0.0004, 0.3339, 0.0567], ["N", 0.0, 0.5, 0.0719], ["N", 0.1667, 0.8333, 0.0719], ["N", 0.0, 0.0, 0.0719], ["N", 0.1667, 0.3333, 0.0719], ["N", 0.3333, 0.6667, 0.0719], ["N", 0.3333, 0.1667, 0.0719], ["N", 0.5, 0.5, 0.0719], ["N", 0.6667, 0.8333, 0.0719], ["N", 0.5, 0.0, 0.0719], ["N", 0.6667, 0.3333, 0.0719], ["N", 0.8333, 0.6667, 0.0719], ["N", 0.8333, 0.1667, 0.0719], ["Ga", 0.0, 0.5, 0.1153], ["Ga", 0.1667, 0.8333, 0.1153], ["Ga", 0.0, 0.0, 0.1153], ["Ga", 0.1667, 0.3333, 0.1153], ["Ga", 0.3333, 0.6667, 0.1153], ["Ga", 0.3333, 0.1667, 0.1153], ["Ga", 0.5, 0.5, 0.1153], ["Ga", 0.6667, 0.8333, 0.1153], ["Ga", 0.5, 0.0, 0.1153], ["Ga", 0.6667, 0.3333, 0.1153], ["Ga", 0.8333, 0.6667, 0.1153], ["Ga", 0.8333, 0.1667, 0.1153], ["N", 0.1667, 0.6667, 0.1295], ["N", 0.3333, 1.0, 0.1295], ["N", 0.1667, 0.1667, 0.1295], ["N", 0.3333, 0.5, 0.1295], ["N", 0.5, 0.8333, 0.1295], ["N", 0.5, 0.3333, 0.1295], ["N", 0.6667, 0.6667, 0.1295], ["N", 0.8333, 1.0, 0.1295], ["N", 0.6667, 0.1667, 0.1295], ["N", 0.8333, 0.5, 0.1295], ["N", 0.0, 0.8333, 0.1295], ["N", 1.0, 0.3333, 0.1295], ["Ga", 0.1667, 0.6667, 0.173], ["Ga", 0.3333, 1.0, 0.173], ["Ga", 0.1667, 0.1667, 0.173], ["Ga", 0.3333, 0.5, 0.173], ["Ga", 0.5, 0.8333, 0.173], ["Ga", 0.5, 0.3333, 0.173], ["Ga", 0.6667, 0.6667, 0.173], ["Ga", 0.8333, 1.0, 0.173], ["Ga", 0.6667, 0.1667, 0.173], ["Ga", 0.8333, 0.5, 0.173], ["Ga", 0.0, 0.8333, 0.173], ["Ga", 1.0, 0.3333, 0.173], ["N", 0.0, 0.5, 0.1872], ["N", 0.1667, 0.8333, 0.1872], ["N", 0.0, 0.0, 0.1872], ["N", 0.1667, 0.3333, 0.1872], ["N", 0.3333, 0.6667, 0.1872], ["N", 0.3333, 0.1667, 0.1872], ["N", 0.5, 0.5, 0.1872], ["N", 0.6667, 0.8333, 0.1872], ["N", 0.5, 0.0, 0.1872], ["N", 0.6667, 0.3333, 0.1872], ["N", 0.8333, 0.6667, 0.1872], ["N", 0.8333, 0.1667, 0.1872], ["Ga", 0.0, 0.5, 0.2307], ["Ga", 0.1667, 0.8333, 0.2307], ["Ga", 0.0, 0.0, 0.2307], ["Ga", 0.1667, 0.3333, 0.2307], ["Ga", 0.3333, 0.6667, 0.2307], ["Ga", 0.3333, 0.1667, 0.2307], ["Ga", 0.5, 0.5, 0.2307], ["Ga", 0.6667, 0.8333, 0.2307], ["Ga", 0.5, 0.0, 0.2307], ["Ga", 0.6667, 0.3333, 0.2307], ["Ga", 0.8333, 0.6667, 0.2307], ["Ga", 0.8333, 0.1667, 0.2307], ["N", 0.1667, 0.6667, 0.2449], ["N", 0.3333, 1.0, 0.2449], ["N", 0.1667, 0.1667, 0.2449], ["N", 0.3333, 0.5, 0.2449], ["N", 0.5, 0.8333, 0.2449], ["N", 0.5, 0.3333, 0.2449], ["N", 0.6667, 0.6667, 0.2449], ["N", 0.8333, 1.0, 0.2449], ["N", 0.6667, 0.1667, 0.2449], ["N", 0.8333, 0.5, 0.2449], ["N", 0.0, 0.8333, 0.2449], ["N", 1.0, 0.3333, 0.2449], ["H", 0.3333, 1.0, 0.2675], ["H", 0.1667, 0.1667, 0.2675], ["H", 0.3333, 0.5, 0.2675], ["H", 0.5, 0.8333, 0.2675], ["H", 0.6667, 0.6667, 0.2675], ["H", 0.6667, 0.1667, 0.2675], ["H", 0.8333, 0.5, 0.2675], ["H", 0.0, 0.8333, 0.2675], ["H", 1.0, 0.3333, 0.2675], ["O", 0.5133, 0.8492, 0.8254], ["Tb", 0.3618, 0.3206, 0.769], ["Be", 0.66, 0.316, 0.8794], ["Be", 0.4156, 0.026, 0.757], ["Tb", 0.1937, 0.5157, 0.6918], ["O", 0.3534, 0.7028, 0.6633], ["Be", 0.7251, 0.4734, 0.7768], ["O", 0.2611, 0.6461, 0.8454], ["O", 0.4519, 0.1729, 0.7651], ["O", 0.281, 0.915, 0.7432], ["O", 0.5445, 0.6133, 0.8623], ["O", 0.2185, 0.2474, 0.7297], ["Be", 0.9832, 0.6453, 0.782], ["Be", 0.5243, 0.1721, 0.6743], ["O", 0.1572, 0.2943, 0.785], ["O", 0.3288, 0.6242, 0.7925], ["Tb", 0.3077, 0.5122, 0.8748], ["O", 0.9914, 0.8351, 0.9119], ["Tb", 0.804, 0.3038, 0.6987], ["O", 0.5304, 0.8856, 0.7046], ["Be", 0.7894, 0.2182, 0.8887], ["O", 0.7624, 0.5964, 0.7558], ["O", 0.0801, 0.5875, 0.77], ["O", 0.8521, 0.5349, 0.8026], ["Be", 0.8518, 0.7877, 0.8918], ["O", 0.716, 0.6525, 0.9126], ["Be", 0.4962, 0.7792, 0.6788], ["O", 0.8006, 0.6465, 0.6612], ["O", 0.1799, 0.3361, 0.844], ["O", 0.3058, 0.1718, 0.8109], ["Tb", 0.092, 0.1172, 0.8165], ["O", 0.5321, 0.5273, 0.9609], ["Be", 0.8921, 0.049, 0.8711], ["Be", 0.8047, 0.1915, 0.8304], ["O", 0.1349, 0.868, 0.9614], ["O", 0.2182, 0.3623, 0.6648], ["O", 0.5478, 0.4996, 0.665], ["O", 0.9801, 0.5725, 0.8527], ["Be", 0.0101, 0.9572, 0.6983], ["O", 0.0291, 0.7999, 0.7739], ["O", 0.2838, 1.0, 0.9137], ["Be", 0.3735, 0.7148, 0.8206], ["O", 0.7641, 0.1131, 0.7265], ["O", 0.5504, 0.9133, 0.9162], ["O", 0.5651, 0.3291, 0.9042], ["O", 0.6306, 0.7843, 0.6627], ["Be", 0.1243, 0.8588, 0.7464], ["Tb", 0.3713, 0.342, 0.9327], ["O", 0.3703, 0.1634, 0.6673], ["O", 0.1097, 0.5088, 0.8897], ["O", 0.5545, 0.1557, 0.7112], ["O", 0.7155, 0.3372, 0.7581], ["O", 0.8374, 0.6786, 0.961], ["O", 0.1511, 0.8275, 0.6611], ["O", 0.8328, 0.3734, 0.8956], ["O", 0.6564, 0.3223, 0.6617], ["O", 0.0428, 0.0831, 0.8633], ["Be", 0.1496, 0.6514, 0.8673], ["O", 0.3845, 0.6962, 0.9583], ["O", 0.1449, 0.7886, 0.8746], ["O", 0.0457, 0.8583, 0.7167], ["O", 0.9043, 0.0106, 0.7824], ["Tb", 0.0363, 0.3497, 0.9305], ["O", 0.4649, 0.971, 0.9624], ["O", 0.771, 0.4919, 0.7035], ["O", 0.6708, 0.6737, 0.7111], ["Tb", 0.3321, 0.7284, 0.7514], ["Tb", 0.7763, 0.9856, 0.6886], ["Be", 0.8556, 0.4561, 0.8326], ["Tb", 0.5112, 0.1164, 0.9249], ["O", 0.3347, 0.1538, 0.9591], ["O", 0.1998, 0.3517, 0.9589], ["Be", 0.7792, 0.2724, 0.778], ["Tb", 0.3263, 0.9069, 0.691], ["Tb", 0.6092, 0.9197, 0.8692], ["O", 0.9603, 0.9637, 0.9588], ["O", 0.0136, 0.3921, 0.7234], ["O", 0.8298, 0.1719, 0.6644], ["O", 0.9293, 0.9987, 0.7201], ["O", 0.6877, 0.3875, 0.8474], ["O", 0.3938, 0.5966, 0.723], ["O", 0.8673, 0.7317, 0.8595], ["O", 0.5259, 0.3867, 0.7296], ["O", 0.8857, 0.1621, 0.8969], ["O", 0.9685, 0.9731, 0.6665], ["Be", 0.985, 0.8381, 0.9473], ["O", 0.6532, 0.7846, 0.9583], ["Be", 0.483, 0.6406, 0.9474], ["Tb", 0.8497, 0.8184, 0.7524], ["O", 0.9351, 0.321, 0.7768], ["Be", 0.5665, 0.2669, 0.7398], ["Be", 0.5563, 0.6808, 0.7315], ["O", 0.9731, 0.4835, 0.9558], ["Be", 0.6626, 0.6608, 0.6759], ["O", 0.5736, 0.427, 0.7963], ["Be", 0.5813, 0.6178, 0.8958], ["Be", 0.9943, 0.7139, 0.862], ["Be", 0.1385, 0.2347, 0.8716], ["Be", 0.5968, 0.0281, 0.7262], ["O", 0.7984, 0.0565, 0.8414], ["Tb", 0.9875, 0.6669, 0.6897], ["O", 0.2105, 0.3105, 0.9003], ["O", 0.5052, 0.0306, 0.6603], ["Be", 0.6922, 0.4767, 0.6728], ["O", 0.6257, 0.7799, 0.7591], ["Tb", 0.6714, 0.9524, 0.79], ["Tb", 0.7997, 0.9827, 0.9336], ["O", 0.9998, 0.4933, 0.6656], ["Tb", 0.1228, 0.4491, 0.8092], ["Tb", 0.0048, 0.1928, 0.7468], ["Tb", 0.6859, 0.5787, 0.8345], ["Be", 0.0005, 0.4458, 0.7543], ["Be", 0.1446, 0.8813, 0.8999], ["O", 0.6486, 0.306, 0.9587], ["Tb", 0.7877, 0.482, 0.9329], ["Be", 0.243, 0.0032, 0.946], ["O", 0.6989, 0.1698, 0.8043], ["O", 0.8567, 0.1742, 0.9576], ["Be", 0.4612, 0.8492, 0.945], ["O", 0.1891, 0.6938, 0.711], ["O", 0.6329, 0.1452, 0.8786], ["O", 0.7895, 0.8993, 0.8874], ["O", 0.4484, 0.5768, 0.9146], ["Tb", 0.3645, 0.3293, 0.6935], ["Be", 0.698, 0.6701, 0.9482], ["Tb", 0.521, 0.2232, 0.8134], ["Be", 0.964, 0.4438, 0.8723], ["O", 0.5192, 0.9696, 0.7588], ["O", 0.9082, 0.3416, 0.8404], ["Be", 0.681, 0.5317, 0.7262]]}, "structure_after_r2scan": {"lattice_angstrom": [[9.567, 5.524, 0.0], [-9.567, 5.524, 0.0], [0.0, 0.0, 45.039]], "sites_fractional": [["Ga", 0.0014, 0.4978, 0.6241], ["Ga", 0.1629, 0.8302, 0.6211], ["Ga", 0.9964, 0.9947, 0.6257], ["Ga", 0.1741, 0.3363, 0.6241], ["Ga", 0.3361, 0.6727, 0.6236], ["Ga", 0.3341, 0.1618, 0.6251], ["Ga", 0.5044, 0.5, 0.6233], ["Ga", 0.6595, 0.8266, 0.622], ["Ga", 0.5035, 0.0057, 0.6211], ["Ga", 0.6665, 0.3312, 0.6197], ["Ga", 0.833, 0.6673, 0.6207], ["Ga", 0.8356, 0.1687, 0.6227], ["N", 0.1662, 0.6636, 0.6086], ["N", 0.3314, 0.9986, 0.6082], ["N", 0.1663, 0.163, 0.6112], ["N", 0.3403, 0.506, 0.6094], ["N", 0.5007, 0.8371, 0.6082], ["N", 0.4964, 0.3305, 0.6086], ["N", 0.6653, 0.6653, 0.6075], ["N", 0.8304, 0.9965, 0.6101], ["N", 0.6716, 0.1689, 0.6069], ["N", 0.8359, 0.4998, 0.6084], ["N", 0.9977, 0.8338, 0.608], ["N", 0.0054, 0.3335, 0.6094], ["Ga", 0.1666, 0.6658, 0.5655], ["Ga", 0.333, 0.0004, 0.5652], ["Ga", 0.1666, 0.1658, 0.5667], ["Ga", 0.3345, 0.5012, 0.5659], ["Ga", 0.4998, 0.8336, 0.5651], ["Ga", 0.4984, 0.3328, 0.5653], ["Ga", 0.666, 0.6663, 0.5647], ["Ga", 0.8333, 0.9995, 0.5661], ["Ga", 0.6676, 0.1667, 0.5644], ["Ga", 0.8346, 0.5003, 0.5651], ["Ga", 0.9997, 0.8342, 0.5651], ["Ga", 0.0011, 0.3338, 0.5659], ["N", 0.0, 0.5, 0.5511], ["N", 0.1667, 0.8333, 0.5511], ["N", 0.0, 0.0, 0.5511], ["N", 0.1667, 0.3333, 0.5511], ["N", 0.3333, 0.6667, 0.5511], ["N", 0.3333, 0.1667, 0.5511], ["N", 0.5, 0.5, 0.5511], ["N", 0.6667, 0.8333, 0.5511], ["N", 0.5, 0.0, 0.5511], ["N", 0.6667, 0.3333, 0.5511], ["N", 0.8333, 0.6667, 0.5511], ["N", 0.8333, 0.1667, 0.5511], ["Ga", 0.0, 0.5, 0.5076], ["Ga", 0.1667, 0.8333, 0.5076], ["Ga", 0.0, 0.0, 0.5076], ["Ga", 0.1667, 0.3333, 0.5076], ["Ga", 0.3333, 0.6667, 0.5076], ["Ga", 0.3333, 0.1667, 0.5076], ["Ga", 0.5, 0.5, 0.5076], ["Ga", 0.6667, 0.8333, 0.5076], ["Ga", 0.5, 0.0, 0.5076], ["Ga", 0.6667, 0.3333, 0.5076], ["Ga", 0.8333, 0.6667, 0.5076], ["Ga", 0.8333, 0.1667, 0.5076], ["N", 0.1667, 0.6667, 0.4934], ["N", 0.3333, 1.0, 0.4934], ["N", 0.1667, 0.1667, 0.4934], ["N", 0.3333, 0.5, 0.4934], ["N", 0.5, 0.8333, 0.4934], ["N", 0.5, 0.3333, 0.4934], ["N", 0.6667, 0.6667, 0.4934], ["N", 0.8333, 1.0, 0.4934], ["N", 0.6667, 0.1667, 0.4934], ["N", 0.8333, 0.5, 0.4934], ["N", 0.0, 0.8333, 0.4934], ["N", 1.0, 0.3333, 0.4934], ["Ga", 0.1667, 0.6667, 0.45], ["Ga", 0.3333, 1.0, 0.45], ["Ga", 0.1667, 0.1667, 0.45], ["Ga", 0.3333, 0.5, 0.45], ["Ga", 0.5, 0.8333, 0.45], ["Ga", 0.5, 0.3333, 0.45], ["Ga", 0.6667, 0.6667, 0.45], ["Ga", 0.8333, 1.0, 0.45], ["Ga", 0.6667, 0.1667, 0.45], ["Ga", 0.8333, 0.5, 0.45], ["Ga", 0.0, 0.8333, 0.45], ["Ga", 1.0, 0.3333, 0.45], ["N", 0.0, 0.5, 0.4358], ["N", 0.1667, 0.8333, 0.4358], ["N", 0.0, 0.0, 0.4358], ["N", 0.1667, 0.3333, 0.4358], ["N", 0.3333, 0.6667, 0.4358], ["N", 0.3333, 0.1667, 0.4358], ["N", 0.5, 0.5, 0.4358], ["N", 0.6667, 0.8333, 0.4358], ["N", 0.5, 0.0, 0.4358], ["N", 0.6667, 0.3333, 0.4358], ["N", 0.8333, 0.6667, 0.4358], ["N", 0.8333, 0.1667, 0.4358], ["Ga", 0.0, 0.5, 0.3923], ["Ga", 0.1667, 0.8333, 0.3923], ["Ga", 0.0, 0.0, 0.3923], ["Ga", 0.1667, 0.3333, 0.3923], ["Ga", 0.3333, 0.6667, 0.3923], ["Ga", 0.3333, 0.1667, 0.3923], ["Ga", 0.5, 0.5, 0.3923], ["Ga", 0.6667, 0.8333, 0.3923], ["Ga", 0.5, 0.0, 0.3923], ["Ga", 0.6667, 0.3333, 0.3923], ["Ga", 0.8333, 0.6667, 0.3923], ["Ga", 0.8333, 0.1667, 0.3923], ["N", 0.1667, 0.6667, 0.3781], ["N", 0.3333, 1.0, 0.3781], ["N", 0.1667, 0.1667, 0.3781], ["N", 0.3333, 0.5, 0.3781], ["N", 0.5, 0.8333, 0.3781], ["N", 0.5, 0.3333, 0.3781], ["N", 0.6667, 0.6667, 0.3781], ["N", 0.8333, 1.0, 0.3781], ["N", 0.6667, 0.1667, 0.3781], ["N", 0.8333, 0.5, 0.3781], ["N", 0.0, 0.8333, 0.3781], ["N", 1.0, 0.3333, 0.3781], ["H", 0.3333, 1.0, 0.3554], ["H", 0.1667, 0.1667, 0.3554], ["H", 0.3333, 0.5, 0.3554], ["H", 0.5, 0.8333, 0.3554], ["H", 0.6667, 0.6667, 0.3554], ["H", 0.6667, 0.1667, 0.3554], ["H", 0.8333, 0.5, 0.3554], ["H", 0.0, 0.8333, 0.3554], ["H", 1.0, 0.3333, 0.3554], ["Ga", 0.9969, 0.5004, 0.9971], ["Ga", 0.1633, 0.8376, 0.0002], ["Ga", 0.9958, 0.9979, 0.9992], ["Ga", 0.1707, 0.3363, 0.9993], ["Ga", 0.3363, 0.6709, 0.9991], ["Ga", 0.3323, 0.1649, 0.0007], ["Ga", 0.5044, 0.5026, 0.0022], ["Ga", 0.6647, 0.8287, 0.0012], ["Ga", 0.4978, 0.9983, 0.0023], ["Ga", 0.663, 0.3274, 0.9993], ["Ga", 0.8357, 0.6689, 0.0027], ["Ga", 0.8364, 0.1714, 0.9988], ["N", 0.1661, 0.6685, 0.0118], ["N", 0.3316, 0.9999, 0.0153], ["N", 0.1642, 0.1655, 0.0134], ["N", 0.3363, 0.5041, 0.0142], ["N", 0.5015, 0.8329, 0.0153], ["N", 0.4989, 0.3325, 0.0142], ["N", 0.6689, 0.6675, 0.0161], ["N", 0.83, 0.0004, 0.0135], ["N", 0.6678, 0.1655, 0.0142], ["N", 0.8307, 0.4974, 0.0136], ["N", 0.9986, 0.8352, 0.0159], ["N", 0.0034, 0.3378, 0.0133], ["Ga", 0.1663, 0.6666, 0.0565], ["Ga", 0.3327, 0.9999, 0.0581], ["Ga", 0.1659, 0.1663, 0.0571], ["Ga", 0.3333, 0.5007, 0.0574], ["Ga", 0.5002, 0.833, 0.058], ["Ga", 0.5001, 0.333, 0.0577], ["Ga", 0.6672, 0.6671, 0.0587], ["Ga", 0.833, 0.0004, 0.0571], ["Ga", 0.6675, 0.1668, 0.0575], ["Ga", 0.8332, 0.4991, 0.0572], ["Ga", 0.0001, 0.8342, 0.0583], ["Ga", 0.0006, 0.3343, 0.0568], ["N", 0.0, 0.5, 0.0719], ["N", 0.1667, 0.8333, 0.0719], ["N", 0.0, 0.0, 0.0719], ["N", 0.1667, 0.3333, 0.0719], ["N", 0.3333, 0.6667, 0.0719], ["N", 0.3333, 0.1667, 0.0719], ["N", 0.5, 0.5, 0.0719], ["N", 0.6667, 0.8333, 0.0719], ["N", 0.5, 0.0, 0.0719], ["N", 0.6667, 0.3333, 0.0719], ["N", 0.8333, 0.6667, 0.0719], ["N", 0.8333, 0.1667, 0.0719], ["Ga", 0.0, 0.5, 0.1153], ["Ga", 0.1667, 0.8333, 0.1153], ["Ga", 0.0, 0.0, 0.1153], ["Ga", 0.1667, 0.3333, 0.1153], ["Ga", 0.3333, 0.6667, 0.1153], ["Ga", 0.3333, 0.1667, 0.1153], ["Ga", 0.5, 0.5, 0.1153], ["Ga", 0.6667, 0.8333, 0.1153], ["Ga", 0.5, 0.0, 0.1153], ["Ga", 0.6667, 0.3333, 0.1153], ["Ga", 0.8333, 0.6667, 0.1153], ["Ga", 0.8333, 0.1667, 0.1153], ["N", 0.1667, 0.6667, 0.1295], ["N", 0.3333, 1.0, 0.1295], ["N", 0.1667, 0.1667, 0.1295], ["N", 0.3333, 0.5, 0.1295], ["N", 0.5, 0.8333, 0.1295], ["N", 0.5, 0.3333, 0.1295], ["N", 0.6667, 0.6667, 0.1295], ["N", 0.8333, 1.0, 0.1295], ["N", 0.6667, 0.1667, 0.1295], ["N", 0.8333, 0.5, 0.1295], ["N", 0.0, 0.8333, 0.1295], ["N", 1.0, 0.3333, 0.1295], ["Ga", 0.1667, 0.6667, 0.173], ["Ga", 0.3333, 1.0, 0.173], ["Ga", 0.1667, 0.1667, 0.173], ["Ga", 0.3333, 0.5, 0.173], ["Ga", 0.5, 0.8333, 0.173], ["Ga", 0.5, 0.3333, 0.173], ["Ga", 0.6667, 0.6667, 0.173], ["Ga", 0.8333, 1.0, 0.173], ["Ga", 0.6667, 0.1667, 0.173], ["Ga", 0.8333, 0.5, 0.173], ["Ga", 0.0, 0.8333, 0.173], ["Ga", 1.0, 0.3333, 0.173], ["N", 0.0, 0.5, 0.1872], ["N", 0.1667, 0.8333, 0.1872], ["N", 0.0, 0.0, 0.1872], ["N", 0.1667, 0.3333, 0.1872], ["N", 0.3333, 0.6667, 0.1872], ["N", 0.3333, 0.1667, 0.1872], ["N", 0.5, 0.5, 0.1872], ["N", 0.6667, 0.8333, 0.1872], ["N", 0.5, 0.0, 0.1872], ["N", 0.6667, 0.3333, 0.1872], ["N", 0.8333, 0.6667, 0.1872], ["N", 0.8333, 0.1667, 0.1872], ["Ga", 0.0, 0.5, 0.2307], ["Ga", 0.1667, 0.8333, 0.2307], ["Ga", 0.0, 0.0, 0.2307], ["Ga", 0.1667, 0.3333, 0.2307], ["Ga", 0.3333, 0.6667, 0.2307], ["Ga", 0.3333, 0.1667, 0.2307], ["Ga", 0.5, 0.5, 0.2307], ["Ga", 0.6667, 0.8333, 0.2307], ["Ga", 0.5, 0.0, 0.2307], ["Ga", 0.6667, 0.3333, 0.2307], ["Ga", 0.8333, 0.6667, 0.2307], ["Ga", 0.8333, 0.1667, 0.2307], ["N", 0.1667, 0.6667, 0.2449], ["N", 0.3333, 1.0, 0.2449], ["N", 0.1667, 0.1667, 0.2449], ["N", 0.3333, 0.5, 0.2449], ["N", 0.5, 0.8333, 0.2449], ["N", 0.5, 0.3333, 0.2449], ["N", 0.6667, 0.6667, 0.2449], ["N", 0.8333, 1.0, 0.2449], ["N", 0.6667, 0.1667, 0.2449], ["N", 0.8333, 0.5, 0.2449], ["N", 0.0, 0.8333, 0.2449], ["N", 1.0, 0.3333, 0.2449], ["H", 0.3333, 1.0, 0.2675], ["H", 0.1667, 0.1667, 0.2675], ["H", 0.3333, 0.5, 0.2675], ["H", 0.5, 0.8333, 0.2675], ["H", 0.6667, 0.6667, 0.2675], ["H", 0.6667, 0.1667, 0.2675], ["H", 0.8333, 0.5, 0.2675], ["H", 0.0, 0.8333, 0.2675], ["H", 1.0, 0.3333, 0.2675], ["O", 0.5165, 0.8479, 0.8225], ["Tb", 0.3594, 0.3584, 0.7698], ["Be", 0.6506, 0.3181, 0.8789], ["Be", 0.4086, 0.0463, 0.7546], ["Tb", 0.1904, 0.5079, 0.694], ["O", 0.3458, 0.7054, 0.6641], ["Be", 0.7197, 0.494, 0.7788], ["O", 0.2586, 0.6575, 0.8424], ["O", 0.4238, 0.1881, 0.7614], ["O", 0.2802, 0.9238, 0.7416], ["O", 0.551, 0.6543, 0.8639], ["O", 0.2223, 0.3294, 0.7269], ["Be", 0.9715, 0.6607, 0.7823], ["Be", 0.5216, 0.1802, 0.6741], ["O", 0.1445, 0.3031, 0.7846], ["O", 0.3272, 0.6259, 0.7891], ["Tb", 0.3048, 0.5269, 0.8746], ["O", 0.9928, 0.8402, 0.9118], ["Tb", 0.8007, 0.3071, 0.696], ["O", 0.5212, 0.8962, 0.7065], ["Be", 0.7909, 0.229, 0.8889], ["O", 0.7777, 0.6104, 0.7554], ["O", 0.0642, 0.5991, 0.7713], ["O", 0.8427, 0.5536, 0.8047], ["Be", 0.8547, 0.7996, 0.892], ["O", 0.7152, 0.6646, 0.9127], ["Be", 0.4759, 0.7542, 0.6855], ["O", 0.8027, 0.6481, 0.6613], ["O", 0.1784, 0.3518, 0.8435], ["O", 0.3092, 0.2027, 0.8101], ["Tb", 0.0897, 0.1276, 0.8158], ["O", 0.532, 0.5306, 0.9609], ["Be", 0.894, 0.0628, 0.8715], ["Be", 0.7985, 0.2007, 0.8321], ["O", 0.1356, 0.8715, 0.9613], ["O", 0.2205, 0.3662, 0.6635], ["O", 0.5502, 0.5064, 0.6654], ["O", 0.9772, 0.5846, 0.853], ["Be", 0.0061, 0.9605, 0.6976], ["O", 0.0317, 0.8213, 0.7748], ["O", 0.2833, 0.0065, 0.9136], ["Be", 0.3737, 0.7177, 0.8175], ["O", 0.7606, 0.1226, 0.7259], ["O", 0.5492, 0.9121, 0.9155], ["O", 0.5617, 0.3358, 0.9043], ["O", 0.6252, 0.7837, 0.6639], ["Be", 0.1242, 0.8678, 0.7465], ["Tb", 0.3693, 0.3449, 0.9318], ["O", 0.3651, 0.1642, 0.6674], ["O", 0.1127, 0.5272, 0.889], ["O", 0.5533, 0.173, 0.7117], ["O", 0.6852, 0.341, 0.7652], ["O", 0.8368, 0.684, 0.9612], ["O", 0.1424, 0.8225, 0.6611], ["O", 0.8366, 0.3846, 0.8961], ["O", 0.6533, 0.3286, 0.661], ["O", 0.0445, 0.0976, 0.863], ["Be", 0.149, 0.6654, 0.865], ["O", 0.3826, 0.6982, 0.9586], ["O", 0.1478, 0.8054, 0.8723], ["O", 0.0421, 0.8638, 0.7169], ["O", 0.9003, 0.0232, 0.7817], ["Tb", 0.036, 0.3577, 0.9304], ["O", 0.4726, 0.975, 0.9623], ["O", 0.7662, 0.4921, 0.7038], ["O", 0.6912, 0.6926, 0.7109], ["Tb", 0.3591, 0.7578, 0.7488], ["Tb", 0.7694, 0.9866, 0.6888], ["Be", 0.8489, 0.4692, 0.8336], ["Tb", 0.5123, 0.1206, 0.9248], ["O", 0.3357, 0.1569, 0.9592], ["O", 0.1978, 0.3536, 0.9589], ["Be", 0.7687, 0.2834, 0.7804], ["Tb", 0.3246, 0.9109, 0.6893], ["Tb", 0.6074, 0.9114, 0.868], ["O", 0.9605, 0.9672, 0.9589], ["O", 0.9981, 0.4105, 0.7235], ["O", 0.8299, 0.1721, 0.6635], ["O", 0.9391, 0.0186, 0.7194], ["O", 0.6804, 0.3979, 0.8478], ["O", 0.4249, 0.6357, 0.714], ["O", 0.8686, 0.7465, 0.8594], ["O", 0.5284, 0.4121, 0.7303], ["O", 0.8881, 0.1737, 0.8972], ["O", 0.962, 0.9725, 0.666], ["Be", 0.9859, 0.8426, 0.9473], ["O", 0.6518, 0.7895, 0.9589], ["Be", 0.4796, 0.6408, 0.9479], ["Tb", 0.8559, 0.8366, 0.7521], ["O", 0.9221, 0.3332, 0.7762], ["Be", 0.5556, 0.2842, 0.7402], ["Be", 0.5728, 0.6986, 0.729], ["O", 0.9721, 0.4895, 0.9563], ["Be", 0.6691, 0.6699, 0.6755], ["O", 0.5688, 0.459, 0.7964], ["Be", 0.5804, 0.6367, 0.8971], ["Be", 0.9951, 0.7285, 0.861], ["Be", 0.1387, 0.2496, 0.8707], ["Be", 0.5937, 0.0465, 0.7261], ["O", 0.7975, 0.0665, 0.8421], ["Tb", 0.9887, 0.6646, 0.6918], ["O", 0.2097, 0.3234, 0.8996], ["O", 0.5108, 0.0426, 0.6605], ["Be", 0.6922, 0.4829, 0.6726], ["O", 0.6208, 0.7931, 0.7569], ["Tb", 0.6738, 0.9716, 0.7892], ["Tb", 0.7995, 0.9891, 0.9339], ["O", 0.9983, 0.4922, 0.6656], ["Tb", 0.1141, 0.4632, 0.8084], ["Tb", 0.9982, 0.2125, 0.7459], ["Tb", 0.6812, 0.5933, 0.8364], ["Be", 0.9873, 0.4619, 0.7546], ["Be", 0.1454, 0.8904, 0.8991], ["O", 0.649, 0.308, 0.9587], ["Tb", 0.7853, 0.4877, 0.933], ["Be", 0.2427, 0.0072, 0.9461], ["O", 0.6938, 0.1787, 0.8064], ["O", 0.8581, 0.1807, 0.958], ["Be", 0.463, 0.8509, 0.9448], ["O", 0.1954, 0.6976, 0.7121], ["O", 0.6352, 0.1573, 0.8792], ["O", 0.7963, 0.9121, 0.8877], ["O", 0.4448, 0.5798, 0.9151], ["Tb", 0.3689, 0.3403, 0.6925], ["Be", 0.6983, 0.6778, 0.9485], ["Tb", 0.5222, 0.2461, 0.8091], ["Be", 0.9637, 0.4575, 0.8727], ["O", 0.5206, 0.9991, 0.7594], ["O", 0.9032, 0.3534, 0.8408], ["Be", 0.6898, 0.546, 0.7263]]}, "definitions": "The barrier for holes is the channel's valence edge less the insulator's, and that for electrons is the insulator's conduction edge less the channel's. By our own rule, the glass's valence edge passes over one filled level for every 20 anions, which in oxides usually puts it 0.2 to 0.7 eV under the highest, and with nitrogen can put it further. Its conduction edge passes over up to as many empty levels that are spread over fewer than ten atoms.", "run_times": ["r²SCAN and HSE06 on the channel's crystal in our DFT code (4 atoms): 11 s on 16 vCPUs (Intel Xeon).", "melt, quench and vibrations of the glass with PET-MAD, 6 runs (121 atoms): 1,075 to 2,117 s each on 4 vCPUs (Intel Xeon).", "r²SCAN relaxation of the glass in our DFT code, 6 runs (121 atoms): 95 to 369 s each on 16 vCPUs (AMD EPYC, Intel Xeon).", "levels of the glass in our DFT code, once with HSE06 and twice with dielectric-dependent PBE0, 6 runs (121 atoms): 212 to 403 s each on 16 vCPUs (AMD EPYC, Intel Xeon).", "melt and quench of the insulator on the channel with PET-MAD, 10 runs (298 atoms): 808 to 1,877 s each on 16 vCPUs (AMD EPYC, Intel Xeon).", "r²SCAN relaxation of the stack in our DFT code, 10 runs (388 atoms): 282 to 616 s each on 16 vCPUs (AMD EPYC, Intel Xeon)."]}